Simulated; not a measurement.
{"formula": "TiPtCu", "space_group": "Cmcm", "property": "electric field gradients and quadrupole couplings", "method": {"name": "r²SCAN", "program": "dft", "known_error": "These runs use's own PAW data, which differ from the ground state's."}, "notes": ["The gradients are for atoms at rest. Vzz is the tensor's principal value of largest size. A coupling is the size of eQVzz/h, for the isotope's tabulated quadrupole moment Q (Stone, IAEA, INDC(NDS)-0833, 2021).", "Spin–orbit coupling is left out, which can move the gradients at and beside Pt. In our tests it moved some heavy elements' by next to nothing, and Bi's in Bi₂Se₃ by over half.", "We haven't compared a gradient at Pt with measurement, so the known error doesn't cover it."], "caution": "Some of these results are doubtful; see the notes after them.", "values": {"sites": {"Ti": {"Vzz_1e21_V_per_m2": 3.15, "asymmetry": 0.1, "isotope": "49Ti", "quadrupole_coupling_size_MHz": 18.8, "highest_NQR_line_MHz": 4.03}, "Pt": {"Vzz_1e21_V_per_m2": 3.72, "asymmetry": 0.41, "Vzz_axis": "along a"}, "Cu": {"Vzz_1e21_V_per_m2": -1.06, "asymmetry": 0.55, "isotope": "63Cu", "quadrupole_coupling_size_MHz": 5.66, "highest_NQR_line_MHz": 2.97}}}, "structure": {"cell": {"a": 3.694, "b": 11.745, "c": 3.917}, "sites": [["Ti", "4c", 0, 0.0948, 0.25], ["Pt", "4c", 0, 0.4166, 0.25], ["Cu", "4c", 0, 0.7509, 0.25]], "relaxed_in": "r²SCAN", "starting_structure": "a calculated one from the Alexandria database"}, "ground_state": {"method": "r²SCAN", "program": "dft", "energy_above_hull_meV_per_atom": 71, "magnetic_order": "none"}, "notes_on_the_results": {"notes": ["By Löwdin's projections in the DFT code, Pt's d orbitals hold 8.95 electrons, and dxy + dx²−y² − (dxz + dyz)/2 − dz² is +0.01, with z along the axis of Vzz. These counts move charge from anions to cations, so they compare only between sites with like neighbours, and to about 0.03 electron. A positive imbalance makes Vzz more positive, but uneven p orbitals, which aren't counted, often outweigh it.", "The gradient at Pt is what is left of large parts that cancel.", "At Ti and Cu, a coarser mesh of k-points may change the gradient by up to a quarter, or by 0.04 × 10²¹ V/m² where it is small.", "The remaining notes are on the crystal's structure and ground state.", "The crystal lies 71 meV per atom above another structure of this formula, one built by analogy with a form of TiNiCu, in space group I4mm."]}, "run_times": {"this_property": ["r²SCAN single point with electric field gradients (6 atoms, 4,500 k-points): 41 s on 4 vCPUs (Intel Xeon).", "r²SCAN single point with electric field gradients on a coarser k-mesh as a check (6 atoms, 2,160 k-points): 57 s on 4 vCPUs (Intel Xeon).", "r²SCAN single point (6 atoms, 972 k-points): 13 s on 4 vCPUs (AMD EPYC).", "Together these used 7.4 vCPU-minutes."]}}